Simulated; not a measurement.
{"formula": "Rb3Pb2USe6", "space_group": "C2/m", "property": "electric field gradients and quadrupole couplings", "method": {"name": "r²SCAN+rVV10", "program": "dft", "known_error": "In our tests on 74 crystals, none a known magnet or with a U, 83 quadrupole couplings lay typically 10% from the measured ones, but small ones can be far off, and in four salts with nearly degenerate d orbitals Fe's Mössbauer splittings were mostly 1.6 to 3 times too large."}, "notes": ["The gradients are for atoms at rest. Vzz is the tensor's principal value of largest size. A coupling is the size of eQVzz/h, for the isotope's tabulated quadrupole moment Q (Stone, IAEA, INDC(NDS)-0833, 2021). A site's number counts its element's sites in the structure's order.", "Spin–orbit coupling is left out, which can move the gradients at and beside Pb and U. In our tests it moved some heavy elements' by next to nothing, and Bi's in Bi₂Se₃ by over half.", "We haven't compared a gradient at Pb with measurement, so the known error doesn't cover it.", "The gradients are those of the magnetic state, whose order, uneven filling of the orbitals or slight distortion can give a site a gradient or an asymmetry that the structure's symmetry forbids. Where it makes a site's atoms differ, the largest is given. An NQR line leaves out the hyperfine field of that order, which would split it.", "The remaining notes are on the crystal's structure and ground state.", "A partly filled 5f shell has several states in r²SCAN, and a calculation can end in one that is up to 0.1 eV per atom above the lowest, with another gap and another ranking of the magnetic orders.", "The ground state's moments on uranium are the spins alone, without the orbital moments that spin–orbit coupling brings. The real moments on uranium, and their order, may be quite different, or they may vanish.", "r²SCAN puts the filled 5f levels of uranium too high and the empty ones too low, so the real gap may be much wider than r²SCAN's.", "With spin–orbit coupling a gap in r²SCAN+rVV10 is usually too narrow, so it needn't be nearer the real one than the gap without.", "r²SCAN+rVV10 can choose the wrong magnetic order, or give one to a crystal that really has none."], "caution": "The crystal's structure or ground state is in some doubt; see the notes after the results.", "structure": {"cell": {"a": 7.588, "b": 13.09, "c": 8.156, "beta": 107.89}, "sites": [["Rb", "2a", 0, 0, 0], ["Rb", "4g", 0, 0.3223, 0], ["Pb", "4h", 0, 0.1648, 0.5], ["U", "2d", 0, 0.5, 0.5], ["Se", "4i", 0.2664, 0, 0.705], ["Se", "8j", 0.2184, 0.3477, 0.7002]], "relaxed_in": "r²SCAN+rVV10", "starting_structure": "a calculated one from the Alexandria database"}, "values": {"sites": {"Rb1": {"Vzz_1e21_V_per_m2": -5.34, "asymmetry": 0.17, "Vzz_axis": "at 37° to its shortest bond (to Se)", "isotope": "87Rb", "quadrupole_coupling_size_MHz": 17.2, "highest_NQR_line_MHz": 8.67}, "Rb2": {"Vzz_1e21_V_per_m2": -4.29, "asymmetry": 0.06, "Vzz_axis": "at 35° to its shortest bond (to Se)", "isotope": "87Rb", "quadrupole_coupling_size_MHz": 13.8, "highest_NQR_line_MHz": 6.93}, "Pb": {"Vzz_1e21_V_per_m2": -1.55, "asymmetry": 0.78}, "U": {"Vzz_1e21_V_per_m2": null}, "Se1": {"Vzz_1e21_V_per_m2": -5.59, "asymmetry": 0.43}, "Se2": {"Vzz_1e21_V_per_m2": -5.4, "asymmetry": 0.2}}}, "ground_state": {"method": "r²SCAN+rVV10", "program": "dft", "energy_above_hull_meV_per_atom": 0, "magnetic_order": "antiferromagnetic"}, "notes_on_the_results": {"notes": ["In 10²¹ V/m², Vzz comes out as +6.73 (asymmetry 0.19) at U. That isn't given as a value, since the f shell may be partly filled, and this calculation can't be relied on for which of its orbitals are filled.", "The remaining notes are on the crystal's structure and ground state.", "The spins lie 7.6 Å or more apart and hardly couple, so they would be paramagnetic at all but the lowest temperatures.", "The ground state's band edges weren't searched for again with spin–orbit coupling, so its gap with that may be too wide."]}, "run_times": {"this_property": ["r²SCAN+rVV10 single point with electric field gradients (24 atoms, 64 k-points, spin-polarised): 2.5 min on 16 vCPUs (Intel Xeon)."]}}